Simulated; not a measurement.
{"formula": "Nb2O5", "space_group": "C2/m", "property": "a calculation that gave no result", "of": {"calculation": "a search for hops in a learned potential", "settings": {"ion": "O", "by": "interstitial"}}, "method": {"name": "a search for hops in a learned potential, for the crystal as relaxed in r²SCAN", "program": "UPET 0.3.1, and the DFT code"}, "notes": ["The remaining notes are on the crystal's structure and ground state.", "The gap in r²SCAN is typically 20 to 30% too narrow, by our tests."], "structure": {"cell": {"a": 28.752, "b": 3.8, "c": 17.712, "beta": 125.08}, "sites": [["Nb", "4i", 0.0203, 0, 0.3707], ["Nb", "4i", 0.0613, 0, 0.1015], ["Nb", "4i", 0.0751, 0, 0.9024], ["Nb", "4i", 0.1122, 0, 0.6332], ["Nb", "4i", 0.1548, 0, 0.3714], ["Nb", "4i", 0.2079, 0, 0.9021], ["Nb", "4i", 0.2476, 0, 0.6325], ["Nb", "4i", 0.3417, 0, 0.8994], ["O", "4i", 0.015, 0, 0.9403], ["O", "4i", 0.0246, 0, 0.7828], ["O", "4i", 0.0522, 0, 0.6481], ["O", "4i", 0.0652, 0, 0.5004], ["O", "4i", 0.0919, 0, 0.3687], ["O", "4i", 0.102, 0, 0.2238], ["O", "4i", 0.1298, 0, 0.0742], ["O", "4i", 0.1447, 0, 0.9132], ["O", "4i", 0.1689, 0, 0.7802], ["O", "4i", 0.1875, 0, 0.6371], ["O", "4i", 0.2082, 0, 0.5012], ["O", "4i", 0.23, 0, 0.3581], ["O", "4i", 0.2734, 0, 0.0615], ["O", "4i", 0.2855, 0, 0.9148], ["O", "4i", 0.3041, 0, 0.7764], ["O", "4i", 0.3311, 0, 0.6404], ["O", "4i", 0.3764, 0, 0.3557], ["O", "4i", 0.4114, 0, 0.0551], ["O", "4i", 0.4255, 0, 0.9113], ["O", "4i", 0.4808, 0, 0.6472]], "relaxed_in": "r²SCAN", "starting_structure": "a calculated one from the Materials Project"}, "ground_state": {"method": "r²SCAN", "program": "dft", "energy_above_hull_meV_per_atom": 0, "magnetic_order": "none"}, "notes_on_the_results": {"notes": ["No barrier is given for interstitial O, since the search in the learned potential failed to reach the saddle of a hop that may decide the barrier, and a second search, in PET-OMat, gave no sound path either. So DFT had no sound path to calculate. The search ran in the learned potential PET-MAD, in a supercell of 112 atoms that repeats every 7.6 Å, with the crystal's lattice held. The interstitial and its saddles were then relaxed again in a cell of 224 atoms (15.2 Å), whose energies are given. The potential has no notion of charge. In PET-MAD the perfect supercell is slightly unstable: relaxed from small random shifts, its atoms end up to 0.11 Å from their sites, and its energy falls by 0.4 meV per atom, or 0.05 eV in all. The hops are those of the distorted supercell, with one of each kind standing for the rest. The interstitial can rest in several forms. Form A is at (0.11, 0.50, 0.58), with 2 Nb at 2.12 Å and 1 O at 1.46 Å. Form B, which is 0.03 eV higher, is at (0.05, 0.50, 0.42), with 2 Nb at 2.09 to 2.15 Å and 1 O at 1.46 Å. Form C, which is 0.30 eV lower, is at (0.03, 0.50, 0.19), with 1 Nb at 1.72 Å (1 atom of Nb has moved 1.1 Å). Form D, which is 0.13 eV higher, is at (0.02, 0.50, 0.67), with 2 Nb at 2.13 Å and 1 O at 1.46 Å. Form F, which is 0.15 eV higher, is a pair of O atoms 1.42 Å apart that share one O4 site. Form G, which is 0.15 eV higher, is at (0.10, 0.50, 0.67), with 2 Nb at 2.07 to 2.17 Å and 1 O at 1.47 Å. Form E is 0.12 eV higher, H is 0.22 eV higher, I is 0.24 eV higher, J is 0.25 eV higher, K is 0.27 eV higher and L is 0.27 eV higher. Energies are counted from the interstitial's lowest form. The interstitial's lowest hops are one from form F to form F, in which 2 atoms move together, by 0.84 and 0.76 Å, with its saddle at 0.18 eV in the smaller cell; one from form A to form G, in which 2 atoms move together, by 1.01 and 0.96 Å, at 0.64 eV in the smaller cell; one from form B to form D, in which 2 atoms move together, by 1.07 and 0.92 Å, at 0.88 eV (0.58 in the smaller cell). A saddle that is given only for the smaller cell couldn't be followed into the larger. Of 120 candidate hops, 3 were followed to a saddle. Halfway along, and roughly relaxed by the potential in the smaller cell, one hop whose saddle wasn't reached lies at 0.37 eV. The search broke down there, so that is no result. Its band had its highest image at 22.72 eV when given up, which is no result either. The search was then repeated with PET-OMat as the potential. As the potential relaxes them, without DFT, the hops that it followed to a saddle cross the crystal along b at 0.67 eV, which is at best an upper limit. That figure doesn't count as a value. Halfway along, and roughly relaxed by the potential in the smaller cell, one hop whose saddle wasn't reached lies at 0.34 eV. The search broke down there, so that is no result. Its band had its highest image at 5.60 eV when given up, which is no result either. Every barrier, place, length and energy here, but the perfect crystal's, comes from structures that the learned potential relaxed and DFT didn't. Fixed settings of the search for hops, unless a run says otherwise: BFGS relaxes the defect's forms to 0.015 eV/Å or for 150 steps, whichever comes first. Each hop is first relaxed halfway along, in up to 5 of the roomiest ways past the atoms in between. Only hops that may bear on a barrier, and a few more, get a band, by one of those ways. Another way gets one only if its middle lies below that band's top, so a lower way can be missed. A band starts with 5 to 9 images between its ends, and has springs of 1 eV/Å² and the improved tangent. FIRE moves it to 0.3 eV/Å or for 25 steps, and then, with its top image climbing and looser limits for the others, to 0.04 eV/Å or for 80 steps. A band that passes a resting place is split there. A top image that hasn't settled is then moved on its own, by BFGS. A hop is given up if its ends relax to other places, if over 0.12 eV/Å is left on its top image, or if an atom jumps over 2.2 Å between images. In a larger cell BFGS relaxes each form and saddle to 0.01 eV/Å or for 110 steps, with a saddle kept from moving along its band. Any band still running 120 minutes into the search is stopped, and so is any relaxation at 180 minutes. Within one search, any second potential only recalculates the energies, with no atom moved, and its figures aren't given here."]}, "run_times": {"this_calculation": ["The learned potential PET-MAD, relaxations and nudged elastic bands for an interstitial's hops, then single points of the smaller cell in PET-OMat (113 atoms, at least 3 paths, minima and saddles relaxed again with 225 atoms): 2.0 h on 16 vCPUs (AMD EPYC).", "The learned potential PET-OMat, relaxations and nudged elastic bands for an interstitial's hops, then single points of the smaller cell in PET-MAD (113 atoms, at least 8 paths, minima and saddles relaxed again with 225 atoms): 2.1 h on 16 vCPUs (AMD EPYC).", "Together these used 66 vCPU-hours."]}}